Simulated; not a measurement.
{"formula": "CrZr3S6", "space_group": "R-3", "property": "magnetic moments under pressure", "method": {"name": "r²SCAN, from cells of slightly less and more volume with the shape and atoms relaxed, at 0 K", "program": "dft", "known_error": "In our tests of r²SCAN on three strongly magnetic metals, the net moment's fall with pressure was within 12% of the measured one in two of them, but three times too small in YFe₂, and in 29 crystals whose d ln m/d ln V was 1 or more, another meta-GGA found no magnetic order in half, and typically differed by a factor of two in the rest."}, "notes": ["The remaining notes are on the crystal's structure and ground state.", "Without a U, r²SCAN can turn an insulating sulfide or selenide with moments into a metal, as r²SCAN did GaV₄S₈ in our tests, though most such metals had no gap in HSE06 either.", "r²SCAN can give a metal moments that are too large, or that the real one lacks, and can choose the wrong order."], "caution": "The crystal's structure or ground state is in some doubt; see the notes after the results.", "values": {"log_moment_slope_with_log_volume": 0.63, "hydrostatic_bulk_modulus_GPa": 55.3}, "structure": {"cell": {"a": 6.256, "c": 18.162}, "sites": [["Cr", "3a", 0, 0, 0], ["Zr", "3b", 0, 0, 0.5], ["Zr", "6c", 0, 0, 0.174], ["S", "18f", 0.0055, 0.326, 0.0826]], "relaxed_in": "r²SCAN", "starting_structure": "a calculated one from the Alexandria database"}, "ground_state": {"method": "r²SCAN", "program": "dft", "energy_above_hull_meV_per_atom": 6, "magnetic_order": "antiferromagnetic"}, "notes_on_the_results": {"notes": ["With 2% less and more volume (steps of 0.02 in ln V), and the shape and atoms relaxed, in the same magnetic order, the pressure changes by +1.16 and −1.05 GPa, which is a bulk modulus of 55.3 GPa. Each 1% of volume changes a by 0.25% and c by 0.49%.", "The integral of the spin density's size, which is 0.45 μB per atom, changes by −1.34% when squeezed and by +1.18% when stretched, so d ln m/d ln V is 0.63.", "The remaining notes are on the crystal's structure and ground state.", "The Cr ions lie on a symmetry axis and, by a rough count from the net moment, may have their d level partly filled. Uniform strains that split it led to no clearly lower state, but no run started from a Jahn–Teller distortion that alternates from ion to ion. So r²SCAN could have missed a gap that needs such a distortion, or an order of the orbitals or charges."]}, "run_times": {"this_property": ["r²SCAN relaxation in a fixed cell, 5 runs (20 atoms, 256 k-points, spin-polarised): from 40 s (2 steps) to 70 s (3 steps) on 16 vCPUs (AMD EPYC), summing to 4.6 min."]}}